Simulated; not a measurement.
{"formula": "Y2Ir2Sn", "space_group": "Immm", "property": "plasma frequency and Fermi velocity", "method": {"name": "r²SCAN", "program": "The DFT code and BoltzTraP2 26.3.1", "known_error": "In our tests on 28 metals, its plasma frequencies missed the measured ones by 13% in the median and were mostly too high, most of all in the magnets Fe and FeSn, at 1.7 and 2.6 times the measured."}, "notes": ["BoltzTraP2 interpolated the bands from 298 irreducible k-points. The sums over the Fermi surface are at 300 K, without spin–orbit coupling. The plasma frequency is Drude's, unscreened. All electrons are taken to have one mean free path λ, which isn't calculated. Correlations that make electrons heavier are left out."], "structure": {"cell": {"a": 4.349, "b": 5.842, "c": 8.461}, "sites": [["Y", "4i", 0, 0, 0.2955], ["Ir", "4g", 0, 0.2808, 0], ["Sn", "2b", 0, 0.5, 0.5]], "relaxed_in": "r²SCAN", "starting_structure": "a calculated one from the Alexandria database"}, "values": {"plasma_frequency_eV": 3.83, "rms_fermi_velocity_1e5_m_per_s": 4.74, "resistivity_times_mean_free_path_1e-16_ohm_m2": 17.1, "lowest_plasma_frequency_eV": 3.07, "highest_plasma_frequency_eV": 4.8, "resistivity_times_mean_free_path_along_best_axis_1e-16_ohm_m2": 11.9, "resistivity_times_mean_free_path_along_worst_axis_1e-16_ohm_m2": 30.3}, "ground_state": {"method": "r²SCAN", "program": "dft", "energy_above_hull_meV_per_atom": 22, "magnetic_order": "none"}, "notes_on_the_results": {"notes": ["The plasma frequency is 4.80 eV along a, 3.40 along c and 3.07 along b, with a root mean square of 3.83. On their own k-mesh, these sums have 0.54 states per eV and atom at the Fermi level.", "The resistivity times λ is 11.9 × 10⁻¹⁶ Ω m² along a, 17.3 along c and 30.3 along b, with a harmonic mean of 17.1.", "The remaining notes are on the crystal's structure and ground state.", "The crystal lies 22 meV per atom above another structure of this formula, one from Alexandria in space group C2/c."]}, "run_times": {"this_property": ["r²SCAN single point with band energies, 3 runs (5 atoms, 576 k-points): from 11 s (bands at 136 k-points) to 18 s (bands at 320 k-points) on 4 vCPUs (AMD EPYC), summing to 43 s.", "BoltzTraP2, band interpolation and Boltzmann transport, 2 runs (5 atoms, 4 bands): 5 s (136 irreducible k-points) and 5 s (298 irreducible k-points) on 4 vCPUs (AMD EPYC).", "Together these used 3.5 vCPU-minutes."]}}